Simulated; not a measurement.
{"formula": "Mg3AsN", "space_group": "P4/mbm", "property": "electronic permittivity and Born charges", "method": {"name": "HSE06 perturbation theory, with the ions held, on the structure from r²SCAN", "program": "dft", "known_error": "In our tests of HSE06 on 19 crystals without moments, the electronic permittivity was typically 2% from the measured one, and at worst 35% too low."}, "notes": ["The indices and the reflectance, at normal incidence, hold well below the gap and above the vibrations, and the polarisability is by Clausius and Mossotti's relation. A single permittivity is a mean over directions, and the single index and the reflectance follow from the mean electronic permittivity. The principal indices are listed lowest first, and the birefringence is their spread.", "Tensors have x along a and y in the plane of a and b, and a Born tensor is that of the atom at its site's listed position, with a row for each direction of the field. An element's sites are numbered in the structure's order.", "The structure's stability wasn't tested in HSE06.", "The remaining notes are on the crystal's structure and ground state.", "The gap in r²SCAN is typically 20 to 30% too narrow, by our tests."], "structure": {"cell": {"a": 5.942, "c": 4.213}, "sites": [["Mg", "2a", 0, 0, 0], ["Mg", "4h", 0.2289, 0.7289, 0.5], ["As", "2d", 0, 0.5, 0], ["N", "2b", 0, 0, 0.5]], "relaxed_in": "r²SCAN", "starting_structure": "a calculated one from the Open Quantum Materials Database"}, "values": {"electronic_permittivity": 8.55, "refractive_index": 2.92, "principal_refractive_indices": [2.923, 2.923, 2.926], "birefringence": 0.003, "reflectance_below_the_gap": 0.24, "electronic_polarisability_Å3_per_formula_unit": 12.7, "electronic_permittivity_tensor": [[8.54, 0, 0], [0, 8.54, 0], [0, 0, 8.56]], "born_charges_e": [{"site": "Mg1", "mean": 2.32, "tensor": [[2.64, -0.01, 0], [0.01, 2.64, 0], [0, 0, 1.68]]}, {"site": "Mg2", "mean": 2.3, "tensor": [[2.13, 0.47, 0], [0.47, 2.13, 0], [0, 0, 2.63]]}, {"site": "As", "mean": -3.37, "tensor": [[-3.36, -0.02, 0], [-0.02, -3.36, 0], [0, 0, -3.39]]}, {"site": "N", "mean": -3.56, "tensor": [[-3.56, 0.14, 0], [-0.14, -3.56, 0], [0, 0, -3.56]]}]}, "ground_state": {"method": "r²SCAN", "program": "dft", "energy_above_hull_meV_per_atom": 0, "magnetic_order": "none"}, "run_times": {"this_property": ["HSE06 single point (10 atoms, 45 k-points): 10 s on 16 vCPUs (Intel Xeon).", "HSE06 DFPT permittivity and Born charges with their ground state (10 atoms, 45 k-points, 1,400-point k-mesh for the field's response in a reduced basis, 2,304-point k-mesh for the sum of the electric susceptibility, 12-point k-mesh for the exact exchange in that response): 9.6 min on 16 vCPUs (Intel Xeon).", "Together these used 2.6 vCPU-hours."]}}